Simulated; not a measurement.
{"formula": "Cu2Pt(NH3)2(CN)6", "space_group": "P-3m1", "property": "band gap under pressure", "method": {"name": "r²SCAN+rVV10, from cells of slightly less and more volume with the shape and atoms relaxed, at 0 K", "program": "dft", "known_error": "In our tests of r²SCAN on nine mostly stiff crystals without moments, the gap's dE/d ln V was on average 1.0 eV from the measured one and its dE/dP 7 meV per GPa, though a soft crystal's error per GPa can be many times that."}, "notes": ["Its molecules, chains or layers are only weakly bound to one another, so the modulus, and any slope per GPa, is rough.", "The slopes leave out spin–orbit coupling, which can change them.", "The remaining notes are on the crystal's structure and ground state.", "The gap in r²SCAN+rVV10 is typically 20 to 30% too narrow, by our tests."], "caution": "Some of these results are doubtful; see the notes after them.", "values": {"gap_slope_with_pressure_meV_per_GPa": 70.0, "gap_slope_with_log_volume_eV": -1.27, "least_direct_gap_slope_with_log_volume_eV": -1.27, "hydrostatic_bulk_modulus_GPa": 18.2}, "structure": {"cell": {"a": 7.713, "c": 5.727}, "sites": [["Cu", "2d", "1/3", "2/3", 0.4195], ["Pt", "1a", 0, 0, 0], ["C", "6i", 0.1242, 0.8758, 0.1979], ["N", "2d", "1/3", "2/3", 0.7777], ["N", "6i", 0.1992, 0.8008, 0.2988], ["H", "6i", 0.4035, 0.5965, 0.8458]], "relaxed_in": "r²SCAN+rVV10", "starting_structure": "a calculated one from the Materials Cloud three-dimensional crystals database, as copied in the data set Massive Atomic Diversity"}, "ground_state": {"method": "r²SCAN+rVV10", "program": "dft", "energy_above_hull_meV_per_atom": 263, "band_gap_eV": 2.45, "band_gap_with_spin_orbit_eV": 2.43, "magnetic_order": "none"}, "notes_on_the_results": {"notes": ["With 2% less and more volume (steps of 0.02 in ln V), and the shape and atoms relaxed, the pressure changes by +0.40 and −0.33 GPa, which is a bulk modulus of 18.2 GPa. Each 1% of volume changes a by 0.17% and c by 0.67%.", "The r²SCAN+rVV10 gap changes by +26 meV when squeezed and by −25 meV when stretched, so dE/d ln V is −1.27 eV and dE/dP is 70.0 meV per GPa.", "The least direct gap changes by +26 meV when squeezed and by −25 meV when stretched, so its dE/d ln V is −1.27 eV and its dE/dP is 69.5 meV per GPa.", "Its elastic constants didn't settle whether the structure is mechanically stable, and these results are for it with its symmetry kept.", "The remaining notes are on the crystal's structure and ground state.", "The crystal's relaxation moved far from the starting structure."]}, "run_times": {"this_property": ["r²SCAN+rVV10 relaxation in a fixed cell, 7 runs (23 atoms, 175 k-points): from 9 s (1 step) to 16 s (5 steps) on 16 vCPUs (AMD EPYC), summing to 84 s.", "r²SCAN+rVV10 single point with band energies, 3 runs (23 atoms, 36 k-points, bands at 36 k-points): 6 to 8 s each on 16 vCPUs (AMD EPYC), summing to 21 s.", "Together these used 28 vCPU-minutes."]}}